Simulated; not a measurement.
{"formula": "NaEu3(SO4)4", "space_group": "Pm", "property": "electric field gradients and quadrupole couplings", "method": {"name": "r²SCAN", "program": "dft", "known_error": "In our tests on 74 crystals, none a known magnet or with a U, 83 quadrupole couplings lay typically 10% from the measured ones, but small ones can be far off, and in four salts with nearly degenerate d orbitals Fe's Mössbauer splittings were mostly 1.6 to 3 times too large."}, "notes": ["The gradients are for atoms at rest. Vzz is the tensor's principal value of largest size. A coupling is the size of eQVzz/h, for the isotope's tabulated quadrupole moment Q (Stone, IAEA, INDC(NDS)-0833, 2021). A site's number counts its element's sites in the structure's order.", "Spin–orbit coupling is left out, which can move the gradients at and beside Eu. In our tests it moved some heavy elements' by next to nothing, and Bi's in Bi₂Se₃ by over half.", "The gradients are those of the magnetic state, whose order, uneven filling of the orbitals or slight distortion can give a site a gradient or an asymmetry that the structure's symmetry forbids. Where it makes a site's atoms differ, the largest is given. An NQR line leaves out the hyperfine field of that order, which would split it.", "The remaining notes are on the crystal's structure and ground state.", "r²SCAN puts Eu's filled 4f levels too high, which narrows the gap of a compound of divalent Eu or closes it, and its volume can be 5% too small.", "Without a U, r²SCAN can turn an insulating oxide or halide with moments into a metal.", "r²SCAN can choose the wrong magnetic order in a metal."], "caution": "Some of these results are doubtful; see the notes after them.", "structure": {"cell": {"a": 6.789, "b": 5.329, "c": 8.162, "beta": 89.87}, "sites": [["Na", "1a", -0.0079, 0, -0.0147], ["Eu", "1a", 0.1584, 0, 0.4793], ["Eu", "1b", 0.4758, 0.5, 0.1075], ["Eu", "1b", 0.6687, 0.5, 0.6156], ["S", "1a", 0.5021, 0, 0.858], ["S", "1a", 0.6409, 0, 0.3542], ["S", "1b", 0.0029, 0.5, 0.2352], ["S", "1b", 0.1382, 0.5, 0.7313], ["O", "1a", 0.3671, 0, 0.9992], ["O", "1a", 0.4012, 0, 0.6989], ["O", "1a", 0.7395, 0, 0.1969], ["O", "1a", 0.779, 0, 0.495], ["O", "1b", 0.2349, 0.5, 0.8907], ["O", "1b", 0.2857, 0.5, 0.596], ["O", "1b", 0.8535, 0.5, 0.1066], ["O", "1b", 0.9116, 0.5, 0.3996], ["O", "2c", 0.0111, 0.2746, 0.7137], ["O", "2c", 0.1327, 0.2755, 0.2216], ["O", "2c", 0.5114, 0.2264, 0.3711], ["O", "2c", 0.6271, 0.2293, 0.8673]], "relaxed_in": "r²SCAN", "starting_structure": "a guess, made by putting other elements into another crystal's structure, and relaxing or resizing it with learned potentials"}, "values": {"sites": {"Na": {"Vzz_1e21_V_per_m2": 0.55, "asymmetry": 0.6, "Vzz_axis": "along b", "isotope": "23Na", "quadrupole_coupling_size_MHz": 1.38, "highest_NQR_line_MHz": 0.731}, "Eu1": {"Vzz_1e21_V_per_m2": null}, "Eu2": {"Vzz_1e21_V_per_m2": null}, "Eu3": {"Vzz_1e21_V_per_m2": null}, "S1": {"Vzz_1e21_V_per_m2": -1.15, "asymmetry": 0.35, "isotope": "33S", "quadrupole_coupling_size_MHz": 1.93, "highest_NQR_line_MHz": 0.984}, "S2": {"Vzz_1e21_V_per_m2": -1.87, "asymmetry": 0.33, "isotope": "33S", "quadrupole_coupling_size_MHz": 3.14, "highest_NQR_line_MHz": 1.6}, "S3": {"Vzz_1e21_V_per_m2": -1.49, "asymmetry": 0.56, "isotope": "33S", "quadrupole_coupling_size_MHz": 2.51, "highest_NQR_line_MHz": 1.32}, "S4": {"Vzz_1e21_V_per_m2": 0.47, "asymmetry": 0.89, "isotope": "33S", "quadrupole_coupling_size_MHz": 0.796, "highest_NQR_line_MHz": 0.447}, "O1": {"Vzz_1e21_V_per_m2": 12.7, "asymmetry": 0.03, "isotope": "17O", "quadrupole_coupling_size_MHz": 7.87, "highest_NQR_line_MHz": 2.36}, "O2": {"Vzz_1e21_V_per_m2": 13.5, "asymmetry": 0.07, "isotope": "17O", "quadrupole_coupling_size_MHz": 8.34, "highest_NQR_line_MHz": 2.5}, "O3": {"Vzz_1e21_V_per_m2": 12.5, "asymmetry": 0.03, "isotope": "17O", "quadrupole_coupling_size_MHz": 7.73, "highest_NQR_line_MHz": 2.32}, "O4": {"Vzz_1e21_V_per_m2": 12.9, "asymmetry": 0.0, "isotope": "17O", "quadrupole_coupling_size_MHz": 8.0, "highest_NQR_line_MHz": 2.4}, "O5": {"Vzz_1e21_V_per_m2": 13.3, "asymmetry": 0.02, "isotope": "17O", "quadrupole_coupling_size_MHz": 8.26, "highest_NQR_line_MHz": 2.48}, "O6": {"Vzz_1e21_V_per_m2": 13.1, "asymmetry": 0.01, "isotope": "17O", "quadrupole_coupling_size_MHz": 8.09, "highest_NQR_line_MHz": 2.43}, "O7": {"Vzz_1e21_V_per_m2": 13.2, "asymmetry": 0.11, "isotope": "17O", "quadrupole_coupling_size_MHz": 8.2, "highest_NQR_line_MHz": 2.45}, "O8": {"Vzz_1e21_V_per_m2": 13.3, "asymmetry": 0.05, "isotope": "17O", "quadrupole_coupling_size_MHz": 8.26, "highest_NQR_line_MHz": 2.48}, "O9": {"Vzz_1e21_V_per_m2": 12.8, "asymmetry": 0.09, "isotope": "17O", "quadrupole_coupling_size_MHz": 7.94, "highest_NQR_line_MHz": 2.38}, "O10": {"Vzz_1e21_V_per_m2": 13.0, "asymmetry": 0.14, "isotope": "17O", "quadrupole_coupling_size_MHz": 8.06, "highest_NQR_line_MHz": 2.41}, "O11": {"Vzz_1e21_V_per_m2": 12.8, "asymmetry": 0.03, "isotope": "17O", "quadrupole_coupling_size_MHz": 7.95, "highest_NQR_line_MHz": 2.38}, "O12": {"Vzz_1e21_V_per_m2": 13.1, "asymmetry": 0.06, "isotope": "17O", "quadrupole_coupling_size_MHz": 8.08, "highest_NQR_line_MHz": 2.42}}}, "ground_state": {"method": "r²SCAN", "program": "dft", "energy_above_hull_meV_per_atom": 0, "magnetic_order": "antiferromagnetic", "kind_of_order_is_decided_in_this_method": false}, "notes_on_the_results": {"notes": ["In 10²¹ V/m², Vzz comes out as +11.1 (asymmetry 0.89) at Eu1. That isn't given as a value, since it changes much with the k-points.", "In 10²¹ V/m², Vzz comes out as +9.53 (asymmetry 0.77) at Eu2 and −10.6 (asymmetry 0.89) at Eu3. That isn't given as a value, since the f shell isn't half full, and this calculation can't be relied on for which of its orbitals are filled.", "At S1, S2, S3, S4, O1, O2, O3, O4, O5, O6, O7, O8, O9, O10, O11 and O12, a coarser mesh of k-points may change the gradient by up to a quarter, or by 0.04 × 10²¹ V/m² where it is small.", "Where the asymmetry is near 1, Vzz's sign and axis say little.", "The remaining notes are on the crystal's structure and ground state.", "The magnetic order is undecided, since the lowest states are too close to rank with confidence.", "The ground state's Fermi level lies less than 0.1 eV below a gap of about 3.8 eV, with 2 holes between them for every 48 atoms. A functional without exact exchange, or a high symmetry, can spread out a carrier that the real crystal traps."]}, "run_times": {"this_property": ["r²SCAN single point with electric field gradients, with its SCF unconverged, 2 runs (48 atoms, 160 k-points, spin-polarised): 5.6 to 23 min each on 16 vCPUs.", "r²SCAN single point with electric field gradients (48 atoms, 160 k-points, spin-polarised): 24 min on 32 vCPUs (Intel Xeon).", "r²SCAN single point with electric field gradients (48 atoms, 90 k-points, spin-polarised): 10 min on 16 vCPUs (AMD EPYC).", "Together these used 23 vCPU-hours."]}}